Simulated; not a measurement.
{"title": "A matched pair for the selective deposition of Ru: Ru(tmm)(CO)₃, with SiMe₃(NMe₂) as the inhibitor, on Ru(0001) and on InGaZnO₄", "precursor": "Ru(tmm)(CO)₃ [tricarbonyl(trimethylenemethane)ruthenium]", "inhibitor": "SiMe₃(NMe₂) [(dimethylamino)trimethylsilane]", "co-reactant": "H₂ [hydrogen]", "series": ["Selective deposition: Ru(tmm)(CO)₃ [tricarbonyl(trimethylenemethane)ruthenium], after SiMe₃(NMe₂) [(dimethylamino)trimethylsilane], on two surfaces. The first is bare Ru(0001), and the second is each member in turn"], "method": "Plane-wave PAW DFT, on periodic slabs. Learned potentials quenched any glass and proposed the poses and paths, and r²SCAN+rVV10 refined the lowest, so it gives the structures, bond lengths and charges. The other functionals' energies are single points on those structures, with hybrids only where the slab has a gap. A lower pose or path may exist, and only a few sorts of first reaction were searched. On a layer those were up to three sorts at what is left of the surface, and one attack on the inhibitor.", "known_errors": "Such calculations failed our test of whether they predict a measured selectivity. A kinetic rule, which we fixed beforehand, turned their energies into a call of growth on one surface, on the other, or with no selectivity. It was right for 22 of 50 published cases (44%), where always saying “no selectivity” is right for 25. Of the 25 selective cases it got 6 and had 3 backwards, and it called 9 of the other 25 selective. Where all the functionals agreed it was right for 19 of 38. On 24 further cases it got 11, as does that same guess. This tests the slabs, the energies and that rule together, and says nothing of any one energy's accuracy. The simpler comparisons of rates that are given here weren't tested themselves, and neither they nor the methods' agreement should be read as a forecast of whether or where a film grows. Each surface is one small, ideal patch, which is taken to stay as it is. A rate is that of the most reactive site that was found, however scarce, so a face with few such sites can seem as reactive as one with many. Steps, grain boundaries, dirt, later reactions, the precursor's decomposition in the gas and the growth of nuclei are left out, so a ratio of first steps' rates isn't a film's selectivity. This method's transition states missed our check against measurements: r²SCAN+rVV10 put 18 of 19, mostly of small molecules on silicon and metals, lower against the gas than experiments do, and was off by 0.38 eV on average (76% of their mean size, or 3.7 decades in a rate at 250 °C), and rev-vdW-DF2 by 0.30 eV (59%). A second check judged r²SCAN+rVV10's mean errors by pass marks that we fixed beforehand. Its measurements are mostly of small molecules, and its desorptions mostly of weakly bound ones, near 200 K. The 55 free-energy barriers to desorption from metals were 22% off, mostly too high, which passes, but is no better than guessing one value for all (rev-vdW-DF2 was 30% off, mostly too low, and misses). Without Au and Ag r²SCAN+rVV10's error is 32%, which would miss. The 31 on bare oxides and graphite were 18% off, which passes (rev-vdW-DF2 was 29% off, and misses). The 20 prefactors of desorption were 1.5 decades off, mostly too high, which only just passes, but is no better than guessing one value for all. The 16 free-energy barriers to a first reaction on metals were 26% off, mostly too low, which misses (rev-vdW-DF2 was 26% off, mostly too low, and misses). The 14 free-energy barriers to a layer's decomposition on metals were 51% off, mostly too high, which misses, and is no better than guessing one value for all (rev-vdW-DF2 was 50% off, and misses). The worst was four times too high, in a perfect layer that left its fragments no free site, and 3 more layers gave no value. The 10 chances that a precursor reacts at a collision were 4.2 decades off, too high in 8, which misses, and is no better than guessing one value for all (rev-vdW-DF2 was 4.0 decades off, too high in 8, and misses). About half of those references are our estimates from the dose that saturates a face, whereas the calculation is for its best site. The 12 chances that H₂ or CH₄ reacts at a collision with a metal were 1.6 decades off, too high in 12, which passes (rev-vdW-DF2 was 1.0 decades off, too high in 10, and passes). The 43 full layers' densities were 27% off, which misses. On metals the outcome was right for 42 of 43 molecules that react on heating, and 18 of 27 that leave whole, which misses. Another 5 of its slowest cases hadn't ended. No rate was checked for a precursor of Mo, Ru or Hf, on a native oxide, or for any precursor on a layer. The InGaZnO₄ slab isn't in its lowest form. The values here count from the slab as it was prepared, unless they say otherwise.", "definitions": "Energies are electronic ones, in eV, with no zero-point term. A binding energy, a top and a reaction energy count from the surface and the molecule apart, and are negative where they lie lower. A reaction's top is its highest saddle, or what stands in for one, and its products may lie higher still. Its barrier is that top above the whole molecule's bound state, as it's given. No barrier was searched between that state and the gas or a path's start, so the desorption barrier is taken as the binding's size. A reaction's values are those of the site where its path was followed, and its product may lie lower at another. A table of the fastest reaction's rates takes each method's own fastest at each temperature. But on a layer each reaction's way in from the gas was followed too, and gives the top where it's the harder step. A layer's loss counts from the intact layer, with any co-reactant apart. It's that of one of the better-held molecules, so a weaker one may go sooner, and the last ones later. A method that has no value for it is given r²SCAN+rVV10's in the fates. Those and the uptakes are a freshly dosed layer's, before any co-reactant. A star marks what is bound to the surface, and ·H a molecule or ligand that has taken up a hydrogen.", "rates": {"about": "Rates are by transition-state theory, from each named method's energies on r²SCAN+rVV10's structures, with a value for each temperature. The spread is the range of the methods' logarithms. rev-vdW-DF2 and optB88-vdW are close kin, so their agreement shows little. Gases are ideal, with their translation, rigid rotation, symmetry number and spin. Calculated vibrations are r²SCAN+rVV10's harmonic ones, of the whole molecule and of the surface's light atoms that it engages. A small imaginary one counts as real, and any under 50 cm⁻¹ is raised to that. Estimated vibrations come from a rule of ours, which turns a gas's rigid motions into soft vibrations and is fitted to calculated ones, so their prefactors are only typical ones. On 919 calculated states, most of them outside that fit, it misses the free energy's thermal part by 12% on average (about 13-fold in a rate at 280 °C), and by far more with bulky ligands, so it's shifted to match a like calculated state where there is one. For a bulky precursor that is bonded or reacting on an insulator's layer, that shift instead comes from fits of ours to how tightly its structure is held, made on about 4,000 calculated states. With each face left out in turn, they miss those states' thermal part by 5% on average (about threefold in a rate at 250 °C). They're less sure in the most crowded states, and at a top that is no saddle. On a conductor's layer the same fits are used, and are less sure, since they were made on insulators. They're corrected there by half of their mean miss on the clean face, for that precursor or else for others. Every site is taken to cover 0.2 nm², to match the calculated one, to ignore its neighbours and to trap each molecule that strikes it while it's empty. Desorption follows from that by detailed balance. “At once” marks a constant over kT/h, about 10¹³ s⁻¹, where this theory fails and no spread is given. A reaction's rate is how fast an unreacted site is converted for good, if that were its only reaction. A product can fall back until its by-product leaves, or until a further step uses it up, which is assumed to take a second. Only the time that a site spends unreacted is counted, unless a reaction's note says otherwise, so a rate can exceed that step's. A layer's group that leaves as a molecule counts as lost only once it's in the gas. An H atom that splits off an arriving molecule on a metal is assumed not to return. The rate includes the wait for a molecule, so it can't exceed the collisions, and methods that all reach that limit may still differ on the barrier. Tunnelling, other conformers and a weakly bound molecule's free gliding are left out, so the spread isn't the whole error. These are single steps on an ideal face, and not rates of growth.", "celsius": [150, 250, 350], "pressures_Pa": {"precursor": 10, "inhibitor": 100, "co-reactant": 100}}, "surfaces": {"Ru(0001)": {"is": "bare Ru(0001)", "work_function_eV": {"r²SCAN+rVV10": 5.15}}, "InGaZnO₄": {"is": "amorphous InGaZnO₄ with 6.9 OH per nm²", "note": "This is one patch of 1.2 nm² of one glass, whose sites differ from each other and from other patches'.", "slab's_band_edges_from_the_vacuum_eV": {"r²SCAN+rVV10": {"highest_filled": -5.87, "lowest_empty": -3.96}, "HSE06-D3(BJ)": {"highest_filled": -6.7, "lowest_empty": -3.64}}}}, "precursor_on_the_clean_surfaces": {"Ru(0001)": {"cell": "1.01 nm², 64 atoms before the gas, 3×3 k-points and 540 eV", "doubts": ["Some of these results are doubtful; see the notes after them."], "whole_molecule": {"held_by": "10 bonds between its C and the face's Ru, 3 bonds between its Ru and the face's Ru and 1 bond between its O and the face's Ru", "shortest_distances_Å": {"its C to the face's Ru": 2.0, "its Ru to the face's Ru": 2.66, "its O to the face's Ru": 2.19}, "its_most_stretched_bond": "Ru–C, by 61%", "bader_charge_of_the_bound_molecule_e": -1.39, "binding_energy_eV": {"r²SCAN+rVV10": -4.17, "rev-vdW-DF2": -3.54, "optB88-vdW": -3.2, "spread": "0.97 eV (23%)"}, "vibrations": "calculated", "desorption": {"log10_prefactor_per_second_at_250_C": 18.9, "log10_rate_constant_per_second": {"r²SCAN+rVV10": [-32.3, -22.5, -15.8], "rev-vdW-DF2": [-24.7, -16.3, -10.7], "optB88-vdW": [-20.7, -13.1, -8.0], "spread": [11.6, 9.4, 7.8]}}}, "fastest_reaction_by_r²SCAN+rVV10_at_250_C": {"equation": "Ru(tmm)(CO)₃ → C₇H₅O₃Ru* + H*, by C–H scission", "doubts": ["Its top is the highest structure on the lowest way through all that DFT's search calculated, and may be no true saddle.", "Some of these results are doubtful; see the notes after them."], "sort": "scission of one of its C–H bonds", "lengths_at_its_top_Å": {"C–H, parting": 1.57}, "bader_charge_of_the_gas's_atoms_at_its_end_e": -1.74, "reaction_energy_eV": {"r²SCAN+rVV10": -4.55, "rev-vdW-DF2": -3.88, "optB88-vdW": -3.49, "spread": "1.06 eV (23%)"}, "vibrations": "calculated", "log10_prefactor_per_second_at_250_C": 13.1, "notes_on_the_results": {"doubts": ["An approximate top stands in for its transition state, so its rate is rough."]}}, "other_reactions": [{"equation": "Ru(tmm)(CO)₃ → Ru(tmm)(CO)₂* + CO*", "doubts": ["Some of these results are doubtful; see the notes after them."], "r²SCAN+rVV10": {"reaction_energy_eV": -4.26}, "notes_on_the_results": {"doubts": ["At 250 °C its product mostly falls back.", "Its top has no imaginary vibration among the atoms that were moved, so it's very flat, or needs more of the face to move.", "Its reaction energy is that of a lower form of the product, to which no way was calculated."]}}], "notes_on_the_results": {"doubts": ["The bound molecule has a bond far longer than in the gas (Ru–C, by 61%), so it's only loosely called whole. Its binding, and the barriers that count from it, are those of a molecule that has already opened or partly come apart."]}}, "InGaZnO₄": {"cell": "1.16 nm², 105 atoms before the gas, 1×1 k-points and 540 eV", "whole_molecule": {"held_by": "1 hydrogen bond between its O and the face's H", "shortest_distances_Å": {"its O to the face's H": 2.3}, "bader_charge_of_the_bound_molecule_e": -0.01, "binding_energy_eV": {"r²SCAN+rVV10": -0.82, "rev-vdW-DF2": -0.71, "optB88-vdW": -0.95, "HSE06-D3(BJ)": -0.89, "ωB97M-V": -0.8, "spread": "0.24 eV (29%)"}, "vibrations": "calculated", "desorption": {"log10_prefactor_per_second_at_250_C": 17.1, "log10_rate_constant_per_second": {"r²SCAN+rVV10": [8.7, 10.3, 11.4], "rev-vdW-DF2": [9.9, 11.3, 12.3], "optB88-vdW": [7.1, 9.0, 10.3], "HSE06-D3(BJ)": [7.9, 9.7, 10.8], "ωB97M-V": [8.9, 10.5, 11.5], "spread": [2.8, 2.3, 2.0]}}}, "fastest_reaction_by_r²SCAN+rVV10_at_250_C": {"equation": "O–H* + Ru(tmm)(CO)₃ → O–Ru(CO)₃(tmm·H)*", "doubts": ["Some of these results are doubtful; see the notes after them."], "sort": "addition of the face's O–H to its tmm ligand and its Ru", "lengths_at_its_top_Å": {"O–H, parting": 0.99, "H–C, forming": 1.88, "Ru–O, forming": 2.77}, "bader_charge_of_the_gas's_atoms_at_its_end_e": 0.64, "reaction_energy_eV": {"r²SCAN+rVV10": -0.88, "rev-vdW-DF2": -0.65, "optB88-vdW": -0.93, "HSE06-D3(BJ)": -0.78, "ωB97M-V": -0.88, "spread": "0.28 eV (32%)"}, "vibrations": "calculated", "log10_prefactor_per_second_at_250_C": 12.4, "notes_on_the_results": {"doubts": ["By r²SCAN+rVV10 at 250 °C its product mostly falls back, so its rate rests on the assumed further step, and would be higher if that is quicker.", "Its saddle is very loose, or another motion's.", "A path with a saddle 0.40 eV lower was passed over, for its poorer product or its other stages.", "Its reaction energy is that of a lower form of the product, to which no way was calculated."]}}, "other_reactions": [{"equation": "Ru(tmm)(CO)₃ → Ru(tmm)(CO)₂* + CO", "r²SCAN+rVV10": {"reaction_energy_with_the_by_product_in_the_gas_eV": 0.46}}]}}, "inhibitor_on_the_clean_surfaces": {"Ru(0001)": {"cell": "1.01 nm², 64 atoms before the gas, 3×3 k-points and 510 eV", "whole_molecule": {"held_by": "1 bond between its N and the face's Ru", "shortest_distances_Å": {"its N to the face's Ru": 2.35}, "its_most_stretched_bond": "Si–N, by 5%", "bader_charge_of_the_bound_molecule_e": 0.03, "binding_energy_eV": {"r²SCAN+rVV10": -1.45, "rev-vdW-DF2": -1.1, "optB88-vdW": -1.15, "spread": "0.35 eV (24%)"}, "vibrations": "calculated", "desorption": {"log10_prefactor_per_second_at_250_C": 18.7, "log10_rate_constant_per_second": {"r²SCAN+rVV10": [1.7, 5.0, 7.2], "rev-vdW-DF2": [5.9, 8.4, 10.0], "optB88-vdW": [5.3, 7.9, 9.6], "spread": [4.2, 3.4, 2.8]}}}, "fastest_reaction_by_r²SCAN+rVV10_at_250_C": {"equation": "SiMe₃(NMe₂) → C₅H₁₄NSi* + H*, by C–H scission", "doubts": ["Some of these results are doubtful; see the notes after them."], "sort": "scission of one of its C–H bonds", "lengths_at_its_top_Å": {"C–H, parting": 1.45}, "bader_charge_of_the_gas's_atoms_at_its_end_e": -0.6, "reaction_energy_eV": {"r²SCAN+rVV10": -2.25, "rev-vdW-DF2": -1.81, "optB88-vdW": -1.68, "spread": "0.57 eV (25%)"}, "vibrations": "calculated", "log10_prefactor_per_second_at_250_C": 12.0, "notes_on_the_results": {"doubts": ["Its reaction energy is that of a lower form of the product, to which no way was calculated."]}}, "other_reactions": [{"equation": "SiMe₃(NMe₂) → SiMe₃* + NMe₂*", "doubts": ["Some of these results are doubtful; see the notes after them."], "r²SCAN+rVV10": {"reaction_energy_eV": -2.14}, "notes_on_the_results": {"doubts": ["No path was found.", "On its path the molecule comes near its periodic image, so the values include that contact.", "Its reaction energy is that of a lower form of the product, to which no way was calculated."]}}]}, "InGaZnO₄": {"cell": "1.16 nm², 105 atoms before the gas, 1×1 k-points and 540 eV", "whole_molecule": {"held_by": "1 hydrogen bond between its N and the face's H", "shortest_distances_Å": {"its N to the face's H": 1.63}, "bader_charge_of_the_bound_molecule_e": 0.08, "binding_energy_eV": {"r²SCAN+rVV10": -1.02, "rev-vdW-DF2": -0.89, "optB88-vdW": -1.16, "HSE06-D3(BJ)": -1.07, "ωB97M-V": -1.0, "spread": "0.27 eV (26%)"}, "vibrations": "calculated", "desorption": {"log10_prefactor_per_second_at_250_C": 19.3, "log10_rate_constant_per_second": {"r²SCAN+rVV10": [8.2, 10.4, 11.8], "rev-vdW-DF2": [9.8, 11.7, 12.9], "optB88-vdW": [6.6, 9.0, 10.6], "HSE06-D3(BJ)": [7.6, 9.9, 11.4], "ωB97M-V": [8.4, 10.5, 11.9], "spread": [3.2, 2.7, 2.3]}}}, "fastest_reaction_by_r²SCAN+rVV10_at_250_C": {"equation": "O–H* + SiMe₃(NMe₂) → O–SiMe₃* + HNMe₂", "sort": "exchange of its NMe₂ with the face's O–H", "lengths_at_its_top_Å": {"O–H, parting": 2.31, "H–N, forming": 1.03, "Si–O, forming": 1.81}, "desorption_barrier_of_the_by_product_eV": {"r²SCAN+rVV10": 0.56, "rev-vdW-DF2": 0.48, "optB88-vdW": 0.63, "HSE06-D3(BJ)": 0.58, "spread": "0.15 eV (27%)"}, "vibrations": "calculated", "log10_prefactor_per_second_at_250_C": 12.6}, "other_reactions": [{"equation": "SiMe₃(NMe₂) → SiMe₃* + NMe₂*", "r²SCAN+rVV10": {"reaction_energy_eV": -1.54}, "notes_on_the_results": {"doubts": ["A path with a saddle 0.31 eV lower was passed over, for its poorer product or its other stages."]}}]}}, "inhibitor_layers": {"Ru(0001)": {"form": "a layer of SiC₅H₁₄N from SiMe₃(NMe₂), held by C–Ru and N–Ru bonds (SiMe₃(NMe₂) → SiC₅H₁₄N* + ½ H₂)", "molecules_in_the_cell": 3, "molecules_per_nm2": 1.9, "height_Å": 5.4, "bonds_to_the_face": {"C–Ru": {"for_each_molecule": 3.0, "mean_Å": 2.33}, "N–Ru": {"for_each_molecule": 1.0, "mean_Å": 2.34}}, "share_of_the_face_hidden_from_above": 0.8, "widest_opening_from_above_Å": 1.8, "widest_opening_with_one_missing_Å": 7.6, "energy_of_adding_the_first_eV": {"r²SCAN+rVV10": -1.65, "rev-vdW-DF2": -1.35, "optB88-vdW": -1.29, "spread": "0.36 eV (22%)"}, "loss_by_heat": {"equation": "C₅H₁₄NSi* → CH₂* + C₄H₁₂NSi*", "doubts": ["Only the scission of one of each molecule's Si–C bonds was searched. Its other bonds may part far sooner.", "Some of these results are doubtful; see the notes after them."], "reaction_energy_eV": {"r²SCAN+rVV10": -0.73, "rev-vdW-DF2": -0.68, "optB88-vdW": -0.59, "spread": "0.14 eV (19%)"}, "vibrations": "calculated and estimated", "log10_rate_of_crossing_its_top_per_molecule_per_second": {"r²SCAN+rVV10": [10.1, 10.6, 11.0], "rev-vdW-DF2": [10.3, 10.8, 11.1], "optB88-vdW": [9.4, 10.1, 10.5], "spread": [0.9, 0.7, 0.6]}, "notes_on_the_results": {"doubts": ["By r²SCAN+rVV10 at 250 °C its product mostly falls back, so its rate of crossing is an upper limit on its decomposing by this path.", "Another proposed path, which might be lower, came to nothing in DFT.", "In C₅H₁₄NSi* → CH₂* + C₄H₁₂NSi* nothing was followed to the gas. Its products were reached by no joined path, and may still lie far above their lowest places. So the molecule may decompose nearly as fast as it crosses that top.", "Its reaction energy is that of a lower form of the product, to which no way was calculated."]}}, "loss_by_H₂": {"equation": "C₅H₁₄NSi* + H₂ → SiMe₃(NMe₂) + H*", "doubts": ["Some of these results are doubtful; see the notes after them."], "reaction_energy_with_the_by_product_in_the_gas_eV": {"r²SCAN+rVV10": 0.61, "rev-vdW-DF2": 0.45, "optB88-vdW": 0.54, "spread": "0.16 eV (26%)"}, "vibrations": "calculated", "log10_rate_per_molecule_per_second": {"r²SCAN+rVV10": [-1.6, 2.5, 4.5], "rev-vdW-DF2": [1.6, 3.6, 3.9], "optB88-vdW": [2.0, 3.4, 3.5], "spread": [3.6, 1.1, 1.0]}, "notes_on_the_results": {"doubts": ["Its path passes through a minimum at -1.14 eV in r²SCAN+rVV10, and its rate includes the wait there, with another state's vibrations standing in for that minimum's.", "This is of H₂'s binding. The face has rearranged under the bound molecule, in that 2 of its Ru–C and 1 of its Ru–H bonds parted. The binding includes that, and no barrier to it was searched for.", "This is of H₂'s binding. The bound molecule has a bond far longer than in the gas (H–H, by 31%), so it's only loosely called whole.", "The layer is crowded, in that its weakest molecule gains 0.4 eV less than a lone one in r²SCAN+rVV10. Any one molecule's loss can relieve that, so a fast loss may only thin the layer."]}}}, "InGaZnO₄": {"form": "a layer of SiC₃H₉ from SiMe₃(NMe₂), held by Si–O bonds, in place of some of the face's H (SiMe₃(NMe₂) + H* → SiC₃H₉* + C₂H₇N)", "molecules_in_the_cell": 4, "molecules_per_nm2": 3.4, "height_Å": 3.4, "bonds_to_the_face": {"Si–O": {"for_each_molecule": 1.0, "mean_Å": 1.65}}, "share_of_the_face_hidden_from_above": 0.95, "widest_opening_from_above_Å": 0.9, "widest_opening_with_one_missing_Å": 3.8, "face's_protons_left_in_the_cell": {"O–H": 4}, "energy_of_adding_the_first_eV": {"r²SCAN+rVV10": -1.07, "rev-vdW-DF2": -0.93, "optB88-vdW": -1.11, "HSE06-D3(BJ)": -1.12, "ωB97M-V": -1.09, "spread": "0.19 eV (18%)"}, "loss_by_heat": {"equation": "C₃H₉OSi* + H* → C₃H₁₀OSi", "doubts": ["Some of these results are doubtful; see the notes after them."], "note": "In r²SCAN+rVV10 its top is crossed far faster than this, and the rate is set by the escape of what leaves.", "reaction_energy_with_the_by_product_adsorbed_eV": {"r²SCAN+rVV10": 1.4, "rev-vdW-DF2": 1.13, "optB88-vdW": 1.14, "HSE06-D3(BJ)": 1.39, "ωB97M-V": 1.39, "spread": "0.27 eV (19%)"}, "reaction_energy_with_the_by_product_in_the_gas_eV": {"r²SCAN+rVV10": 2.88, "rev-vdW-DF2": 2.42, "optB88-vdW": 2.71, "HSE06-D3(BJ)": 2.87, "ωB97M-V": 2.98, "spread": "0.56 eV (19%)"}, "vibrations": "calculated", "log10_rate_per_molecule_per_second": {"r²SCAN+rVV10": [-14.4, -8.1, -3.8], "rev-vdW-DF2": [-8.9, -3.6, -0.1], "optB88-vdW": [-12.4, -6.4, -2.4], "HSE06-D3(BJ)": [-14.2, -8.0, -3.7], "ωB97M-V": [-15.5, -9.0, -4.6], "spread": [6.6, 5.4, 4.5]}, "notes_on_the_results": {"doubts": ["Its saddle is very loose, or another motion's.", "The layer is crowded, in that its weakest molecule gains 0.4 eV less than a lone one in r²SCAN+rVV10. Any one molecule's loss can relieve that, so a fast loss may only thin the layer."]}}}}, "precursor_on_a_full_layer": {"Ru(0001)": {"note": "These take the layer as given, though r²SCAN+rVV10 doesn't show it to stay at 150 or 250 or 350 °C.", "not_searched": ["No attack on the inhibitor was searched, since none of the usual sorts suits it and this precursor."], "whole_molecule": {"held_by": "no bond or hydrogen bond, going by distances", "shortest_distances_Å": {"its O to an inhibitor's H": 2.4}, "height_of_its_Ru_above_the_undisturbed_layer's_highest_heavy_atom_Å": 2.3, "bader_charge_of_the_bound_molecule_e": -0.02, "binding_energy_eV": {"r²SCAN+rVV10": -0.45, "rev-vdW-DF2": -0.33, "optB88-vdW": -0.55, "spread": "0.22 eV (49%)"}, "vibrations": "estimated", "desorption": {"log10_rate_constant_per_second": {"r²SCAN+rVV10": ["at once", "at once", "at once"], "rev-vdW-DF2": ["at once", "at once", "at once"], "optB88-vdW": [12.3, "at once", "at once"]}}}, "notes_on_the_results": {"doubts": ["The whole precursor binds more strongly once it has entered between the inhibitors, which is listed as a reaction."]}}, "InGaZnO₄": {"cell": "1.16 nm², with 153 atoms in the slab and its layer, 1×1 k-points and a cutoff of 540 eV", "not_searched": ["No attack on the inhibitor was searched, since none of the usual sorts suits it and this precursor."], "whole_molecule": {"held_by": "no bond or hydrogen bond, going by distances", "shortest_distances_Å": {"its H to an inhibitor's H": 2.26}, "height_of_its_Ru_above_the_undisturbed_layer's_highest_heavy_atom_Å": 3.6, "bader_charge_of_the_bound_molecule_e": -0.01, "binding_energy_eV": {"r²SCAN+rVV10": -0.41, "rev-vdW-DF2": -0.37, "optB88-vdW": -0.56, "HSE06-D3(BJ)": -0.46, "spread": "0.19 eV (46%)"}, "vibrations": "estimated", "desorption": {"log10_rate_constant_per_second": {"r²SCAN+rVV10": ["at once", "at once", "at once"], "rev-vdW-DF2": ["at once", "at once", "at once"], "optB88-vdW": [12.2, "at once", "at once"], "HSE06-D3(BJ)": ["at once", "at once", "at once"]}}}}}, "precursor_on_a_layer_with_one_molecule_missing": {"Ru(0001)": {"note": "These take the layer as given, though r²SCAN+rVV10 doesn't show it to stay at 150 or 250 or 350 °C.", "not_searched": ["No further reaction was searched, since in the learned potential the precursor reacts freely with the face itself."], "whole_molecule": {"held_by": "bonding of its C to the face's Ru, bonding of its Ru to the face's Ru and bonding of its O to the face's Ru", "shortest_distances_Å": {"its Ru to the face's Ru": 2.62, "its C to the face's Ru": 1.95}, "height_of_its_Ru_above_the_undisturbed_layer's_highest_heavy_atom_Å": -2.3, "bader_charge_of_the_bound_molecule_e": -1.38, "binding_energy_eV": {"r²SCAN+rVV10": -3.9, "rev-vdW-DF2": -3.33, "optB88-vdW": -3.19, "spread": "0.71 eV (18%)"}, "vibrations": "estimated", "desorption": {"log10_prefactor_per_second_at_250_C": 19.0, "log10_rate_constant_per_second": {"r²SCAN+rVV10": [-27.3, -18.4, -12.4], "rev-vdW-DF2": [-20.4, -12.9, -7.8], "optB88-vdW": [-18.8, -11.6, -6.7], "spread": [8.5, 6.8, 5.7]}}}, "fastest_reaction_by_r²SCAN+rVV10_at_250_C": {"equation": "Ru(tmm)(CO)₃ → Ru(tmm)(CO)₂* + CO*", "doubts": ["Some of these results are doubtful; see the notes after them."], "sort": "scission of its Ru–CO bond", "reaction_energy_eV": {"r²SCAN+rVV10": -3.65, "rev-vdW-DF2": -2.98, "optB88-vdW": -2.99, "spread": "0.67 eV (18%)"}, "vibrations": "estimated", "notes_on_the_results": {"doubts": ["Its energy rises all the way to its products, with no transition state. By r²SCAN+rVV10 at 250 °C its product mostly falls back, so its rate rests on the assumed further step, and would be higher if that is quicker, as when its parts move apart on the metal or one of them desorbs."]}}}, "InGaZnO₄": {"cell": "1.16 nm², with 141 atoms in the slab and its layer, 1×1 k-points and a cutoff of 540 eV", "not_searched": ["No attack on the inhibitor was searched, since none of the usual sorts suits it and this precursor."], "whole_molecule": {"held_by": "no bond or hydrogen bond, going by distances", "shortest_distances_Å": {"its O to the face's H": 2.3}, "height_of_its_Ru_above_the_undisturbed_layer's_highest_heavy_atom_Å": 1.6, "bader_charge_of_the_bound_molecule_e": -0.02, "binding_energy_eV": {"r²SCAN+rVV10": -0.61, "rev-vdW-DF2": -0.48, "optB88-vdW": -0.76, "HSE06-D3(BJ)": -0.61, "spread": "0.28 eV (46%)"}, "vibrations": "estimated", "desorption": {"log10_prefactor_per_second_at_250_C": 17.6, "log10_rate_constant_per_second": {"r²SCAN+rVV10": [11.6, 12.8, "at once"], "rev-vdW-DF2": ["at once", "at once", "at once"], "optB88-vdW": [9.8, 11.3, 12.3], "HSE06-D3(BJ)": [11.6, 12.8, "at once"]}}}}}, "comparison": {"about": "These are calculated steps on ideal slabs, and no forecast of whether or where a film grows, even where the methods agree. A rule that we built on such steps called 22 of 50 published cases of selective deposition rightly (44%), where always saying “no selectivity” gets 25. What follows comes from the same states as the rates above. The precursor's uptake is how often an empty site gains it for at least a second. Where the bound molecule stays that long, every collision is assumed to count, less any that a calculated saddle before that state turns back. Otherwise it's the collisions times the chance of its likeliest reaction that leaves its central atom there. It has a range where a product can fall back or carry that atom off, or where the whole molecule, if it ignored its neighbours, would fill most sites but leaves within a second, as the further step that uses that state up takes a second or no time. Where r²SCAN+rVV10 has a by-product leave within that second, its calculated exit is the further step, and gives no range. By our own criterion the inhibitor stays where a lone molecule takes the layer's form within 100 s at 100 Pa, and then can't return to the gas within a second. A form that loses an H to a metal, or an acidic one to a bare metallic nitride's N or a metal's adsorbed O (whose hop to the metal is assumed), stays instead unless it's over 0.2 eV uphill in free energy, with that H adsorbed or gone as H₂ at 0.1 Pa, and always where we lack the H's energy. The layer is then taken to be complete, unless heat removes one of its molecules, or takes one over the top of a scission on a metal (other than a β hydrogen's), within a second, which may only thin it, and the precursor then has no rate. Nor has it where a form that wouldn't last crosses such a top, or loses one of two fragments other than H, sooner than it returns to the gas. Otherwise, where no form stays the surface is taken to be clean, though a few molecules may still break there, and where only another form does, whose layer wasn't calculated, the precursor has no rate. A layer is full by our own cut-off on what a further molecule gains, and a missing molecule's site is as it was before the inhibitor came. Further bonds, cross-links and reactions of a molecule's leftover ligands are left out, and only a few sorts of loss were searched. A form that has given off a by-product is assumed not to return, though on a hydroxylated oxide it might, by taking a neighbouring OH's proton.", "the_inhibitor's_fate": {"Ru(0001)": {"note": "These leave out a possible way of decomposing, which wasn't searched.", "r²SCAN+rVV10": ["thins or decomposes", "thins or decomposes", "thins or decomposes"], "rev-vdW-DF2": ["thins or decomposes", "thins or decomposes", "thins or decomposes"], "optB88-vdW": ["thins or decomposes", "thins or decomposes", "thins or decomposes"]}, "InGaZnO₄": {"r²SCAN+rVV10": ["stays", "stays", "stays"], "rev-vdW-DF2": ["stays", "stays", "stays"], "optB88-vdW": ["stays", "stays", "stays"], "HSE06-D3(BJ)": ["stays", "stays", "stays"]}}, "log10_of_the_precursor's_uptake_on_Ru(0001)_over_that_on_InGaZnO₄": {"without the inhibitor": {"r²SCAN+rVV10": [9.4, "8.3 to 10.7", "7.7 to 10.6"], "rev-vdW-DF2": ["10.3 to 11.7", "9.3 to 12.9", "8.5 to 12.6"], "optB88-vdW": [8.4, "6.9 to 10.2", "6.5 to 9.8"], "spread": [3.3, 2.7, 2.8]}}, "at_250_C": {"the inhibitor": "By r²SCAN+rVV10, on Ru(0001) the inhibitor thins or decomposes, and on InGaZnO₄ it stays. On Ru(0001) heat breaks up a better-held molecule of the layer in very roughly 10^-11 s (C₅H₁₄NSi* → CH₂* + C₄H₁₂NSi*, -0.7 eV), though its fragments may rejoin. What that leaves can differ from the calculated gap. On Ru(0001) H₂ removes a better-held molecule of the layer in about 10^-3 s (C₅H₁₄NSi* + H₂ → SiMe₃(NMe₂) + H*, +0.6 eV), which may only thin it, as it's crowded. What that leaves can differ from the calculated gap. On InGaZnO₄ no rate is given for the layer's loss by H₂.", "without the inhibitor": "By r²SCAN+rVV10, on Ru(0001) the precursor binds by 4.2 eV and stays, and is assumed to be taken up at every collision, which is an upper limit, as any barrier on its way in is left out. On Ru(0001) its bound state already has a bond far longer than in the gas, and so is partly reacted. On InGaZnO₄ the precursor is taken up by reacting (O–H* + Ru(tmm)(CO)₃ → O–Ru(CO)₃(tmm·H)*), at about 10^-7 s⁻¹, or at about 10^-4 s⁻¹ if that product, which can fall back, is used up at once. On InGaZnO₄ that reaction may have an easier way than the one that is given, so the rate may be too low. Its calculated uptake is at least tenfold faster on Ru(0001) by all 3 methods."}}, "run_times": {"about": "Measured hours of all the calculations that this pair draws on, most of which other records share. A card is a GPU.", "programs": ["dft", "dft", "PET-MAD-S 1.6.0", "simple-dftd3 1.7"], "r²SCAN+rVV10": {"core_hours": 1819.04}, "rev-vdW-DF2": {"core_hours": 174.79}, "optB88-vdW": {"core_hours": 186.52}, "HSE06-D3(BJ)": {"core_hours": 69.19, "card_hours": 0.01}, "ωB97M-V": {"core_hours": 113.21, "card_hours": 0.02}, "searches, and other runs": {"core_hours": 653.45, "card_hours": 0.29}}}